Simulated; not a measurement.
{"formula": "CsH3P2O6", "space_group": "P-1", "property": "infrared spectrum", "method": {"name": "r²SCAN, from the harmonic vibrations at Γ and the Born charges", "program": "dft", "known_error": "In our tests of r²SCAN on 200 measured infrared and Raman lines of 41 crystals, half of the frequencies were within 1.6% and nine in ten within 7%, soft ones worst, but no intensity was compared with a measurement."}, "notes": ["By symmetry, the optical modes are 36Ag, seen in Raman spectra alone; and 33Au, seen in infrared spectra alone.", "Only a few kinds of bond are examined in naming a mode's motion, so it may also stretch others.", "The lines are at their harmonic, transverse frequencies. Stability away from Γ wasn't calculated. Intensities are areas, averaged over directions and for a mole of the formula as it's written. A relative one has the largest as 100, and is null where symmetry forbids the line. Only the main shares of the kinetic energy are given.", "The remaining notes are on the crystal's structure and ground state.", "The gap in r²SCAN is typically 20 to 30% too narrow, by our tests."], "caution": "Some of these results are doubtful; see the notes after them.", "structure": {"cell": {"a": 7.468, "b": 7.588, "c": 7.822, "alpha": 88.66, "beta": 64.75, "gamma": 61.62}, "sites": [["Cs", "2i", 0.0403, 0.3026, 0.2704], ["H", "2i", 0.0901, 0.7945, 0.2584], ["H", "2i", 0.3841, 0.2107, 0.8257], ["H", "2i", 0.4585, 0.7097, 0.6775], ["P", "2i", 0.3482, 0.0323, 0.6356], ["P", "2i", 0.4552, 0.5712, 0.1435], ["O", "2i", 0.1384, 0.2105, 0.6382], ["O", "2i", 0.2398, 0.7944, 0.1977], ["O", "2i", 0.3446, 0.41, 0.876], ["O", "2i", 0.3353, 0.8346, 0.6458], ["O", "2i", 0.3828, 0.4503, 0.2873], ["O", "2i", 0.4002, 0.0672, 0.8009]], "relaxed_in": "r²SCAN", "starting_structure": "a calculated one from the Materials Project"}, "values": {"infrared_active_lines": 33, "strongest_line_cm-1": 1785, "its_intensity_km_per_mol": 5400, "total_intensity_km_per_mol": 22382, "highest_polar_longitudinal_frequency_cm-1": 2920, "lines": [{"frequency_cm-1": 44, "symmetry": "Ag", "relative_intensity": null, "raman_active": true, "kinetic_energy": "Cs 89%"}, {"frequency_cm-1": 52, "symmetry": "Ag", "relative_intensity": null, "raman_active": true, "kinetic_energy": "Cs 89%"}, {"frequency_cm-1": 56, "symmetry": "Ag", "relative_intensity": null, "raman_active": true, "kinetic_energy": "Cs 85%"}, {"frequency_cm-1": 60, "symmetry": "Au", "relative_intensity": 0, "raman_active": false, "kinetic_energy": "Cs 52%, O 29%, P 17%"}, {"frequency_cm-1": 60, "symmetry": "Ag", "relative_intensity": null, "raman_active": true, "kinetic_energy": "O 65%, Cs 19%"}, {"frequency_cm-1": 64, "symmetry": "Au", "relative_intensity": 0, "raman_active": false, "kinetic_energy": "Cs 52%, O 30%, P 17%"}, {"frequency_cm-1": 70, "symmetry": "Au", "relative_intensity": 0, "raman_active": false, "kinetic_energy": "Cs 53%, O 27%, P 20%"}, {"frequency_cm-1": 73, "symmetry": "Ag", "relative_intensity": null, "raman_active": true, "kinetic_energy": "O 67%, P 16%, Cs 16%"}, {"frequency_cm-1": 78, "symmetry": "Au", "relative_intensity": 0, "raman_active": false, "kinetic_energy": "O 58%, P 38%", "motion": "shifts H₂PO₃ groups"}, {"frequency_cm-1": 96, "symmetry": "Ag", "relative_intensity": null, "raman_active": true, "kinetic_energy": "O 90%"}, {"frequency_cm-1": 108, "symmetry": "Au", "relative_intensity": 0, "raman_active": false, "kinetic_energy": "O 90%"}, {"frequency_cm-1": 136, "symmetry": "Au", "relative_intensity": 0, "raman_active": false, "kinetic_energy": "O 84%", "motion": "turns HPO₃ groups"}, {"frequency_cm-1": 145, "symmetry": "Ag", "relative_intensity": null, "raman_active": true, "kinetic_energy": "O 84%"}, {"frequency_cm-1": 145, "symmetry": "Au", "relative_intensity": 1, "raman_active": false, "kinetic_energy": "O 76%, P 21%"}, {"frequency_cm-1": 156, "symmetry": "Ag", "relative_intensity": null, "raman_active": true, "kinetic_energy": "O 82%"}, {"frequency_cm-1": 157, "symmetry": "Au", "relative_intensity": 0, "raman_active": false, "kinetic_energy": "O 93%"}, {"frequency_cm-1": 166, "symmetry": "Au", "relative_intensity": 1, "raman_active": false, "kinetic_energy": "O 92%"}, {"frequency_cm-1": 205, "symmetry": "Au", "relative_intensity": 3, "raman_active": false, "kinetic_energy": "O 79%, P 18%"}, {"frequency_cm-1": 229, "symmetry": "Au", "relative_intensity": 2, "raman_active": false, "kinetic_energy": "O 72%, P 27%"}, {"frequency_cm-1": 241, "symmetry": "Ag", "relative_intensity": null, "raman_active": true, "kinetic_energy": "O 85%"}, {"frequency_cm-1": 258, "symmetry": "Ag", "relative_intensity": null, "raman_active": true, "kinetic_energy": "O 82%, P 17%", "motion": "shifts HPO₃ groups"}, {"frequency_cm-1": 262, "symmetry": "Ag", "relative_intensity": null, "raman_active": true, "kinetic_energy": "O 81%, P 16%", "motion": "shifts H₂PO₃ groups"}, {"frequency_cm-1": 278, "symmetry": "Ag", "relative_intensity": null, "raman_active": true, "kinetic_energy": "O 85%"}, {"frequency_cm-1": 285, "symmetry": "Ag", "relative_intensity": null, "raman_active": true, "kinetic_energy": "O 85%"}, {"frequency_cm-1": 290, "symmetry": "Au", "relative_intensity": 8, "raman_active": false, "kinetic_energy": "O 86%"}, {"frequency_cm-1": 327, "symmetry": "Ag", "relative_intensity": null, "raman_active": true, "kinetic_energy": "O 89%"}, {"frequency_cm-1": 361, "symmetry": "Ag", "relative_intensity": null, "raman_active": true, "kinetic_energy": "O 75%, P 23%"}, {"frequency_cm-1": 375, "symmetry": "Au", "relative_intensity": 7, "raman_active": false, "kinetic_energy": "O 75%, P 20%", "motion": "bends H₂PO₃ groups"}, {"frequency_cm-1": 405, "symmetry": "Au", "relative_intensity": 0, "raman_active": false, "kinetic_energy": "O 78%, P 16%", "motion": "bends H₂PO₃ groups"}, {"frequency_cm-1": 410, "symmetry": "Ag", "relative_intensity": null, "raman_active": true, "kinetic_energy": "O 61%, P 34%", "motion": "bends H₂PO₃ groups"}, {"frequency_cm-1": 433, "symmetry": "Au", "relative_intensity": 10, "raman_active": false, "kinetic_energy": "O 56%, P 41%", "motion": "bends HPO₃ groups"}, {"frequency_cm-1": 449, "symmetry": "Ag", "relative_intensity": null, "raman_active": true, "kinetic_energy": "O 71%, P 24%"}, {"frequency_cm-1": 474, "symmetry": "Au", "relative_intensity": 5, "raman_active": false, "kinetic_energy": "O 81%", "motion": "bends HPO₃ groups"}, {"frequency_cm-1": 491, "symmetry": "Au", "relative_intensity": 1, "raman_active": false, "kinetic_energy": "O 66%, P 32%", "motion": "bends H₂PO₃ groups"}, {"frequency_cm-1": 515, "symmetry": "Ag", "relative_intensity": null, "raman_active": true, "kinetic_energy": "O 77%, P 20%"}, {"frequency_cm-1": 524, "symmetry": "Au", "relative_intensity": 5, "raman_active": false, "kinetic_energy": "O 67%, P 30%", "motion": "bends HPO₃ groups"}, {"frequency_cm-1": 530, "symmetry": "Ag", "relative_intensity": null, "raman_active": true, "kinetic_energy": "O 78%, P 16%", "motion": "bends HPO₃ groups"}, {"frequency_cm-1": 636, "symmetry": "Ag", "relative_intensity": null, "raman_active": true, "kinetic_energy": "P 53%, O 45%", "motion": "bends HPO₃ groups"}, {"frequency_cm-1": 645, "symmetry": "Ag", "relative_intensity": null, "raman_active": true, "kinetic_energy": "P 54%, O 44%", "motion": "bends H₂PO₃ groups"}, {"frequency_cm-1": 874, "symmetry": "Au", "relative_intensity": 4, "raman_active": false, "kinetic_energy": "O 81%", "motion": "stretches P–O"}, {"frequency_cm-1": 880, "symmetry": "Au", "relative_intensity": 3, "raman_active": false, "kinetic_energy": "H 90%", "motion": "bends HPO₃ groups"}, {"frequency_cm-1": 889, "symmetry": "Ag", "relative_intensity": null, "raman_active": true, "kinetic_energy": "H 93%", "motion": "bends HPO₃ groups"}, {"frequency_cm-1": 919, "symmetry": "Au", "relative_intensity": 1, "raman_active": false, "kinetic_energy": "O 83%", "motion": "stretches P–O symmetrically"}, {"frequency_cm-1": 935, "symmetry": "Ag", "relative_intensity": null, "raman_active": true, "kinetic_energy": "O 58%, P 37%", "motion": "stretches P–O"}, {"frequency_cm-1": 977, "symmetry": "Ag", "relative_intensity": null, "raman_active": true, "kinetic_energy": "O 65%, P 33%", "motion": "stretches P–O"}, {"frequency_cm-1": 986, "symmetry": "Au", "relative_intensity": 36, "raman_active": false, "kinetic_energy": "O 62%, P 34%", "motion": "stretches P–O"}, {"frequency_cm-1": 1005, "symmetry": "Ag", "relative_intensity": null, "raman_active": true, "kinetic_energy": "O 64%, P 33%", "motion": "stretches P–O"}, {"frequency_cm-1": 1015, "symmetry": "Au", "relative_intensity": 23, "raman_active": false, "kinetic_energy": "O 55%, P 28%, H 17%", "motion": "stretches P–O"}, {"frequency_cm-1": 1048, "symmetry": "Ag", "relative_intensity": null, "raman_active": true, "kinetic_energy": "O 57%, P 25%, H 18%", "motion": "stretches P–O symmetrically"}, {"frequency_cm-1": 1075, "symmetry": "Ag", "relative_intensity": null, "raman_active": true, "kinetic_energy": "H 69%, O 17%", "motion": "bends H₂PO₃ groups"}, {"frequency_cm-1": 1082, "symmetry": "Au", "relative_intensity": 5, "raman_active": false, "kinetic_energy": "H 83%", "motion": "bends H₂PO₃ groups"}, {"frequency_cm-1": 1085, "symmetry": "Au", "relative_intensity": 4, "raman_active": false, "kinetic_energy": "H 88%", "motion": "bends H₂PO₃ groups"}, {"frequency_cm-1": 1092, "symmetry": "Ag", "relative_intensity": null, "raman_active": true, "kinetic_energy": "H 89%", "motion": "bends H₂PO₃ groups"}, {"frequency_cm-1": 1124, "symmetry": "Ag", "relative_intensity": null, "raman_active": true, "kinetic_energy": "O 47%, P 33%, H 19%", "motion": "stretches P–O antisymmetrically"}, {"frequency_cm-1": 1128, "symmetry": "Au", "relative_intensity": 12, "raman_active": false, "kinetic_energy": "O 52%, P 38%", "motion": "stretches P–O antisymmetrically"}, {"frequency_cm-1": 1168, "symmetry": "Ag", "relative_intensity": null, "raman_active": true, "kinetic_energy": "O 58%, P 39%", "motion": "stretches P–O"}, {"frequency_cm-1": 1173, "symmetry": "Au", "relative_intensity": 7, "raman_active": false, "kinetic_energy": "O 57%, P 39%", "motion": "stretches P–O"}, {"frequency_cm-1": 1278, "symmetry": "Au", "relative_intensity": 8, "raman_active": false, "kinetic_energy": "H 93%", "motion": "bends HPO₃ groups"}, {"frequency_cm-1": 1279, "symmetry": "Ag", "relative_intensity": null, "raman_active": true, "kinetic_energy": "H 93%", "motion": "bends HPO₃ groups"}, {"frequency_cm-1": 1297, "symmetry": "Au", "relative_intensity": 3, "raman_active": false, "kinetic_energy": "H 94%", "motion": "bends H₂PO₃ groups"}, {"frequency_cm-1": 1300, "symmetry": "Ag", "relative_intensity": null, "raman_active": true, "kinetic_energy": "H 94%", "motion": "bends H₂PO₃ groups"}, {"frequency_cm-1": 1345, "symmetry": "Au", "relative_intensity": 3, "raman_active": false, "kinetic_energy": "H 94%", "motion": "bends H₂PO₃ groups"}, {"frequency_cm-1": 1347, "symmetry": "Ag", "relative_intensity": null, "raman_active": true, "kinetic_energy": "H 94%", "motion": "bends H₂PO₃ groups"}, {"frequency_cm-1": 1785, "symmetry": "Au", "relative_intensity": 100, "raman_active": false, "kinetic_energy": "H 82%", "motion": "stretches O–H"}, {"frequency_cm-1": 1818, "symmetry": "Ag", "relative_intensity": null, "raman_active": true, "kinetic_energy": "H 83%", "motion": "stretches O–H"}, {"frequency_cm-1": 2164, "symmetry": "Au", "relative_intensity": 88, "raman_active": false, "kinetic_energy": "H 89%", "motion": "stretches O–H"}, {"frequency_cm-1": 2233, "symmetry": "Ag", "relative_intensity": null, "raman_active": true, "kinetic_energy": "H 91%", "motion": "stretches O–H"}, {"frequency_cm-1": 2836, "symmetry": "Au", "relative_intensity": 69, "raman_active": false, "kinetic_energy": "H 93%", "motion": "stretches O–H"}, {"frequency_cm-1": 2875, "symmetry": "Ag", "relative_intensity": null, "raman_active": true, "kinetic_energy": "H 93%", "motion": "stretches O–H"}]}, "ground_state": {"method": "r²SCAN", "program": "dft", "energy_above_hull_meV_per_atom": 38, "magnetic_order": "none"}, "notes_on_the_results": {"notes": ["The second strongest line, at 2164 cm⁻¹, is 88% as strong as the strongest, so a small error could make them change places.", "The Born charges, as means over directions and each element's atoms, are 1.33 for Cs, 0.96 for H, 2.70 for P and −1.60 for O. A line's dipole needn't follow from the mean Born charges, since their principal values run from 0.21 to 2.66 for H and from −2.81 to −0.81 for O.", "A proton lies in a short hydrogen bond, which harmonic vibrations describe poorly."]}, "run_times": {"this_property": ["r²SCAN DFPT Γ-point phonons, permittivity and Born charges with their ground state (24 atoms, 3×3×3 k-mesh, further k-points of its own for the field's response): 52 s on 16 vCPUs (Intel Xeon)."]}}